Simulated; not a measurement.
{"formula": "Na3GaRh2O6", "space_group": "C2/m", "property": "Bader charges", "method": {"name": "r²SCAN, with Bader's analysis of the density", "program": "our DFT code", "known_error": "In our tests on over 100 crystals, our DFT code's and VASP's mean charges of an element differed by 0.01 e in the median, and by about 0.3 e at most, in perchlorates, where our DFT code's match a calculation with all the electrons."}, "notes": ["A Bader charge is not an oxidation state: in a salt it's usually smaller, and in an alloy it also counts how the atoms share the space.", "Our own script averages the atoms' charges, and gives any maximum of the density on a bond between two like atoms of a non-metal or metalloid to those atoms.", "The remaining notes are on the crystal's structure and ground state.", "In our tests on compounds of Rh, Ir, Pd, Pt or Au with oxygen or a halogen, the gap in r²SCAN was typically 30 to 50% narrower than HSE06's, which may itself be too wide."], "values": {"mean_charges_e": {"Na": 0.87, "Ga": 1.91, "Rh": 1.28, "O": -1.18}, "mean_basin_volumes_Å3": {"Na": 7.5, "Ga": 7.4, "Rh": 12.2, "O": 12.1}}, "structure": {"cell": {"a": 5.315, "b": 9.204, "c": 5.481, "beta": 108.83}, "sites": [["Na", "2a", 0, 0, 0], ["Na", "4g", 0, 0.3298, 0], ["Ga", "2d", 0, 0.5, 0.5], ["Rh", "4h", 0, 0.1666, 0.5], ["O", "4i", 0.2395, 0, 0.7006], ["O", "8j", 0.2303, 0.3364, 0.7001]], "relaxed_in": "r²SCAN", "starting_structure": "a calculated one from the Alexandria database"}, "ground_state": {"method": "r²SCAN", "program": "our DFT code", "energy_above_hull_meV_per_atom": 0, "magnetic_order": "none"}, "run_times": {"this_property": ["Our DFT code, r²SCAN single point with Bader charges (12 atoms, 288 k-points): 11 s on 4 vCPUs (AMD EPYC)."]}}